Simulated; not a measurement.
{"formula": "HoCu4Cd", "space_group": "F-43m", "property": "surface energy and work function", "of": {"face": "(1 1 0)", "terminations": ["HoCu2Cd, with 2 Cu at 1.26 Å beneath it as cut", "2 Cu, with HoCu2Cd at 1.26 Å beneath it as cut"]}, "method": {"name": "r²SCAN on a slab", "program": "our DFT code", "known_error": "In our r²SCAN tests, work functions were 0.2 eV too low on average and up to 0.7 (37 faces of 16 crystals), and five elements' mean surface energies within 21% of measurement; compounds' are untested."}, "notes": ["The surface stress is rough: in our test on one face of a metal, it went from 0.8 to 1.9 N/m with the mesh and the thickness.", "The cut breaks 19.5 Cu–Cd (2.95 Å), 19.5 Ho–Cu (2.95 Å), 16.7 Cu–Cu (2.50 to 2.53 Å) and 5.6 Ho–Cd (3.08 Å) bonds per nm², for the two new faces together.", "The slab's two sides differ, so its energy and stress are their means, and any pair of numbers is in the order of the terminations.", "The slab is bare and stoichiometric. A learned potential (PET-OMat) chose its cut and starting positions, from which r²SCAN relaxed it, with its middle held. A reconstruction may have been missed, and no other thickness was tried.", "The remaining notes are on the crystal's structure and ground state.", "Ho is calculated as trivalent, with its 4f electrons held in the core, so their moment and levels are left out. Its PAW file is pslibrary's, regenerated with an added f projector that was set by agreement with VASP."], "values": {"mean_surface_energy_J_per_m2": 1.62, "work_function_eV": [3.54, 4.37], "mean_tensile_surface_stress_averaged_over_directions_N_per_m": 1.0, "outer_atoms_move_out_from_slab_middle_A": [{"Cu": -0.17, "Ho": -0.06, "Cd": -0.07}, {"Cu": -0.17}]}, "structure": {"cell": {"a": 7.122}, "sites": [["Ho", "4a", 0, 0, 0], ["Cu", "16e", 0.6242, 0.6242, 0.6242], ["Cd", "4c", 0.25, 0.25, 0.25]], "relaxed_in": "r²SCAN", "starting_structure": "a measured one from the Crystallography Open Database", "slab": {"atoms": 30, "thickness_A": 12.6, "surface_cell": {"a": 5.04, "b": 7.12, "gamma": 90.0}}}, "ground_state": {"method": "r²SCAN", "program": "our DFT code", "energy_above_hull_meV_per_atom": 0, "magnetic_order_without_4f_moments": "none"}, "notes_on_the_results": {"notes": ["Another cut of this face gives 1.62 J/m²."]}, "run_times": {"this_property": ["The learned potential PET-OMat, first guess at the structure, which DFT may not use (6 atoms): 9 s on 4 vCPUs (AMD EPYC).", "The learned potential PET-OMat, screening and relaxations of candidate slabs, 4 runs (at most 112 atoms): from 39 s (1 face) to 2.5 min (7 faces) on 16 vCPUs (AMD EPYC), summing to 4.8 min.", "Our DFT code, r²SCAN relaxation in a fixed cell, 7 runs (cell with vacuum, 4 steps): from 23 s (24 atoms, 64 k-points) to 2.5 min (48 atoms, 40 k-points) on 16 vCPUs (AMD EPYC), summing to 8.8 min.", "Our DFT code, r²SCAN single point, 10 runs: from 30 s (24 atoms, 121 k-points, cell with vacuum) to 3.9 min (48 atoms, 77 k-points, cell with vacuum) on 16 vCPUs (AMD EPYC), summing to 14 min.", "Our DFT code, r²SCAN single point, 3 runs (6 atoms): from 89 s (1,936 k-points) to 2.8 min (2,288 k-points) on 4 vCPUs (AMD EPYC), summing to 6.0 min.", "Together these used 7.8 vCPU-hours.", "These runs were for 7 cuts of its faces together."]}}